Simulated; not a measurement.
{"material": "amorphous La₀.₆Al₀.₄O₁.₀₉N₀.₂₇ on GaN", "family": "amorphous insulators on GaN and silicon carbide", "design": {"channel": "GaN", "host": "La", "guest": "Al", "share": 0.4, "nitrogen": 0.2}, "what": "one periodic stack of amorphous La₀.₆Al₀.₄O₁.₀₉N₀.₂₇ and GaN(0001), with two interfaces", "formula": "Al18Ga120La28H18N134O57", "method": "Quenched from the melt with the learned potential PET-MAD, and partly relaxed in r²SCAN with the channel's inner planes held. The barriers use this stack's line-up, HSE06 edges for the channel, and dielectric-dependent PBE0 edges for the vibrating glass. The channel is two mirrored halves, whose backs are capped with hydrogen and face each other across a gap.", "check_against_measurements": {"summary": "Barriers for holes were compared with 18 photoemission values from three groups, mostly of simple oxides on GaN. A change of insulator within one group's values was 0.63 eV off, against 1.03 eV for predicting no change, but among the metal oxides alone it was hardly better than predicting no change. Barriers for electrons failed the same check (1.6 eV off, no better than no change), and oxynitrides, the interface's own dipole and the other properties are unchecked.", "properties": {"barrier for holes": {"bar": "missed, with an error in a change of 0.63 eV, where 0.5 was allowed and predicting no change gives 1.03", "least_change_taken_as_resolved": "0.65 eV"}}, "failed": {"barrier for electrons": "an error in a change of 1.63 eV, against a bar of 0.50 and 1.60 for predicting no change"}}, "known_limit": "Against 12 measured cases on GaN and SiC, ten of this method's conduction edges were within about 0.8 eV, as often high as low. MgO's was about 3 eV too low, and that of an oxide of Al and Ti 1.5 eV too high. So a change in the barrier for electrons between insulators was no better than predicting none.", "caveats": ["By our own rule, a cell is partly crystallised if its cations' strongest Bragg peak is over half a perfect crystal's. Glassy ones have 0.15 to 0.4 of it, and some lie between.", "The hybrid's gaps of these glasses can miss those of real films by about 2 eV either way. Silica's is 9.9 eV against a measured 8.9 (Afanas'ev and Stesmans, 2000), and MgO's barriers on GaN are 2.3 eV for holes and 0.1 for electrons, against a measured 1.2 and 2.8 (Supardan and colleagues, 2019)."], "against_photoemission": "This very pair wasn't compared. In the check's La₂O₃ on GaN, the barrier for holes is 0.97 eV below one group's measured value. Nitrogen moves the valence edge, and this design may miss by another amount.", "quench_ps": 13.8, "partly_crystallised": false, "strongest_bragg_peak_of_the_cations": 0.251, "barriers_ev": {"electrons": 1.787, "holes": -0.51}, "r2scan_gap_at_one_k_point_ev": 1.203, "largest_force_left_ev_angstrom": 0.141, "structure_from_learned_potential": {"lattice_angstrom": [[9.567, 5.524, 0.0], [-9.567, 5.524, 0.0], [0.0, 0.0, 47.581]], "sites_fractional": [["Ga", 0.0019, 0.4998, 0.5794], ["Ga", 0.1704, 0.8343, 0.5897], ["Ga", 0.0121, 0.0117, 0.5941], ["Ga", 0.1698, 0.3414, 0.5889], ["Ga", 0.3381, 0.6685, 0.5798], ["Ga", 0.342, 0.1856, 0.5877], ["Ga", 0.5096, 0.5116, 0.5889], ["Ga", 0.6769, 0.8418, 0.5909], ["Ga", 0.5046, 0.0077, 0.5923], ["Ga", 0.6766, 0.3386, 0.5911], ["Ga", 0.8375, 0.6743, 0.5917], ["Ga", 0.8398, 0.1684, 0.5899], ["N", 0.1702, 0.6687, 0.5742], ["N", 0.3375, 0.0083, 0.5779], ["N", 0.171, 0.1746, 0.5753], ["N", 0.3401, 0.5036, 0.5739], ["N", 0.5048, 0.8401, 0.5769], ["N", 0.5152, 0.3464, 0.5757], ["N", 0.6749, 0.6757, 0.5764], ["N", 0.8416, 0.0041, 0.5766], ["N", 0.6716, 0.1693, 0.5772], ["N", 0.8387, 0.5083, 0.576], ["N", 0.0053, 0.8391, 0.5779], ["N", 0.0013, 0.334, 0.5741], ["Ga", 0.1671, 0.669, 0.5323], ["Ga", 0.3344, 0.0017, 0.5358], ["Ga", 0.1659, 0.1658, 0.5351], ["Ga", 0.3339, 0.4973, 0.5332], ["Ga", 0.5045, 0.8378, 0.5345], ["Ga", 0.5021, 0.3349, 0.5349], ["Ga", 0.668, 0.6682, 0.5353], ["Ga", 0.8355, 0.0004, 0.5358], ["Ga", 0.6675, 0.1672, 0.5358], ["Ga", 0.8304, 0.501, 0.5342], ["Ga", 0.9999, 0.835, 0.5363], ["Ga", 0.9998, 0.3302, 0.5333], ["N", 0.0, 0.5, 0.5216], ["N", 0.1667, 0.8333, 0.5216], ["N", 0.0, 0.0, 0.5216], ["N", 0.1667, 0.3333, 0.5216], ["N", 0.3333, 0.6667, 0.5216], ["N", 0.3333, 0.1667, 0.5216], ["N", 0.5, 0.5, 0.5216], ["N", 0.6667, 0.8333, 0.5216], ["N", 0.5, 0.0, 0.5216], ["N", 0.6667, 0.3333, 0.5216], ["N", 0.8333, 0.6667, 0.5216], ["N", 0.8333, 0.1667, 0.5216], ["Ga", 0.0, 0.5, 0.4805], ["Ga", 0.1667, 0.8333, 0.4805], ["Ga", 0.0, 0.0, 0.4805], ["Ga", 0.1667, 0.3333, 0.4805], ["Ga", 0.3333, 0.6667, 0.4805], ["Ga", 0.3333, 0.1667, 0.4805], ["Ga", 0.5, 0.5, 0.4805], ["Ga", 0.6667, 0.8333, 0.4805], ["Ga", 0.5, 0.0, 0.4805], ["Ga", 0.6667, 0.3333, 0.4805], ["Ga", 0.8333, 0.6667, 0.4805], ["Ga", 0.8333, 0.1667, 0.4805], ["N", 0.1667, 0.6667, 0.4671], ["N", 0.3333, 1.0, 0.4671], ["N", 0.1667, 0.1667, 0.4671], ["N", 0.3333, 0.5, 0.4671], ["N", 0.5, 0.8333, 0.4671], ["N", 0.5, 0.3333, 0.4671], ["N", 0.6667, 0.6667, 0.4671], ["N", 0.8333, 1.0, 0.4671], ["N", 0.6667, 0.1667, 0.4671], ["N", 0.8333, 0.5, 0.4671], ["N", 0.0, 0.8333, 0.4671], ["N", 1.0, 0.3333, 0.4671], ["Ga", 0.1667, 0.6667, 0.4259], ["Ga", 0.3333, 1.0, 0.4259], ["Ga", 0.1667, 0.1667, 0.4259], ["Ga", 0.3333, 0.5, 0.4259], ["Ga", 0.5, 0.8333, 0.4259], ["Ga", 0.5, 0.3333, 0.4259], ["Ga", 0.6667, 0.6667, 0.4259], ["Ga", 0.8333, 1.0, 0.4259], ["Ga", 0.6667, 0.1667, 0.4259], ["Ga", 0.8333, 0.5, 0.4259], ["Ga", 0.0, 0.8333, 0.4259], ["Ga", 1.0, 0.3333, 0.4259], ["N", 0.0, 0.5, 0.4125], ["N", 0.1667, 0.8333, 0.4125], ["N", 0.0, 0.0, 0.4125], ["N", 0.1667, 0.3333, 0.4125], ["N", 0.3333, 0.6667, 0.4125], ["N", 0.3333, 0.1667, 0.4125], ["N", 0.5, 0.5, 0.4125], ["N", 0.6667, 0.8333, 0.4125], ["N", 0.5, 0.0, 0.4125], ["N", 0.6667, 0.3333, 0.4125], ["N", 0.8333, 0.6667, 0.4125], ["N", 0.8333, 0.1667, 0.4125], ["Ga", 0.0, 0.5, 0.3713], ["Ga", 0.1667, 0.8333, 0.3713], ["Ga", 0.0, 0.0, 0.3713], ["Ga", 0.1667, 0.3333, 0.3713], ["Ga", 0.3333, 0.6667, 0.3713], ["Ga", 0.3333, 0.1667, 0.3713], ["Ga", 0.5, 0.5, 0.3713], ["Ga", 0.6667, 0.8333, 0.3713], ["Ga", 0.5, 0.0, 0.3713], ["Ga", 0.6667, 0.3333, 0.3713], ["Ga", 0.8333, 0.6667, 0.3713], ["Ga", 0.8333, 0.1667, 0.3713], ["N", 0.1667, 0.6667, 0.3579], ["N", 0.3333, 1.0, 0.3579], ["N", 0.1667, 0.1667, 0.3579], ["N", 0.3333, 0.5, 0.3579], ["N", 0.5, 0.8333, 0.3579], ["N", 0.5, 0.3333, 0.3579], ["N", 0.6667, 0.6667, 0.3579], ["N", 0.8333, 1.0, 0.3579], ["N", 0.6667, 0.1667, 0.3579], ["N", 0.8333, 0.5, 0.3579], ["N", 0.0, 0.8333, 0.3579], ["N", 1.0, 0.3333, 0.3579], ["H", 0.3333, 1.0, 0.3365], ["H", 0.1667, 0.1667, 0.3365], ["H", 0.3333, 0.5, 0.3365], ["H", 0.5, 0.8333, 0.3365], ["H", 0.6667, 0.6667, 0.3365], ["H", 0.6667, 0.1667, 0.3365], ["H", 0.8333, 0.5, 0.3365], ["H", 0.0, 0.8333, 0.3365], ["H", 1.0, 0.3333, 0.3365], ["Ga", 0.9765, 0.4774, 0.0017], ["Ga", 0.1591, 0.8211, 0.997], ["Ga", 0.9996, 0.9942, 0.9991], ["Ga", 0.1586, 0.3215, 0.0012], ["Ga", 0.3285, 0.6473, 0.9991], ["Ga", 0.3334, 0.1623, 0.0002], ["Ga", 0.4986, 0.4899, 0.0004], ["Ga", 0.6608, 0.8351, 0.9989], ["Ga", 0.4919, 0.9899, 0.0027], ["Ga", 0.6808, 0.3259, 0.0012], ["Ga", 0.8279, 0.6609, 0.0014], ["Ga", 0.8333, 0.1798, 0.0014], ["N", 0.1568, 0.6513, 0.0103], ["N", 0.3244, 0.9893, 0.0131], ["N", 0.1657, 0.1591, 0.0135], ["N", 0.3293, 0.4848, 0.0141], ["N", 0.491, 0.8225, 0.0136], ["N", 0.5067, 0.3252, 0.0127], ["N", 0.6614, 0.6674, 0.0125], ["N", 0.8322, 0.0032, 0.0109], ["N", 0.6571, 0.1524, 0.0155], ["N", 0.8282, 0.4992, 0.0163], ["N", 0.998, 0.8269, 0.0129], ["N", 0.0011, 0.3299, 0.0165], ["Ga", 0.1655, 0.665, 0.0534], ["Ga", 0.3315, 0.9984, 0.0545], ["Ga", 0.1666, 0.1658, 0.0546], ["Ga", 0.3328, 0.4981, 0.0548], ["Ga", 0.4992, 0.8316, 0.0548], ["Ga", 0.5012, 0.3322, 0.0543], ["Ga", 0.6659, 0.667, 0.0542], ["Ga", 0.8335, 0.0006, 0.0537], ["Ga", 0.6656, 0.1651, 0.0559], ["Ga", 0.8329, 0.5003, 0.0562], ["Ga", 0.0006, 0.8327, 0.0542], ["Ga", 0.0008, 0.3333, 0.0563], ["N", 0.0, 0.5, 0.068], ["N", 0.1667, 0.8333, 0.068], ["N", 0.0, 0.0, 0.068], ["N", 0.1667, 0.3333, 0.068], ["N", 0.3333, 0.6667, 0.068], ["N", 0.3333, 0.1667, 0.068], ["N", 0.5, 0.5, 0.068], ["N", 0.6667, 0.8333, 0.068], ["N", 0.5, 0.0, 0.068], ["N", 0.6667, 0.3333, 0.068], ["N", 0.8333, 0.6667, 0.068], ["N", 0.8333, 0.1667, 0.068], ["Ga", 0.0, 0.5, 0.1092], ["Ga", 0.1667, 0.8333, 0.1092], ["Ga", 0.0, 0.0, 0.1092], ["Ga", 0.1667, 0.3333, 0.1092], ["Ga", 0.3333, 0.6667, 0.1092], ["Ga", 0.3333, 0.1667, 0.1092], ["Ga", 0.5, 0.5, 0.1092], ["Ga", 0.6667, 0.8333, 0.1092], ["Ga", 0.5, 0.0, 0.1092], ["Ga", 0.6667, 0.3333, 0.1092], ["Ga", 0.8333, 0.6667, 0.1092], ["Ga", 0.8333, 0.1667, 0.1092], ["N", 0.1667, 0.6667, 0.1226], ["N", 0.3333, 1.0, 0.1226], ["N", 0.1667, 0.1667, 0.1226], ["N", 0.3333, 0.5, 0.1226], ["N", 0.5, 0.8333, 0.1226], ["N", 0.5, 0.3333, 0.1226], ["N", 0.6667, 0.6667, 0.1226], ["N", 0.8333, 1.0, 0.1226], ["N", 0.6667, 0.1667, 0.1226], ["N", 0.8333, 0.5, 0.1226], ["N", 0.0, 0.8333, 0.1226], ["N", 1.0, 0.3333, 0.1226], ["Ga", 0.1667, 0.6667, 0.1638], ["Ga", 0.3333, 1.0, 0.1638], ["Ga", 0.1667, 0.1667, 0.1638], ["Ga", 0.3333, 0.5, 0.1638], ["Ga", 0.5, 0.8333, 0.1638], ["Ga", 0.5, 0.3333, 0.1638], ["Ga", 0.6667, 0.6667, 0.1638], ["Ga", 0.8333, 1.0, 0.1638], ["Ga", 0.6667, 0.1667, 0.1638], ["Ga", 0.8333, 0.5, 0.1638], ["Ga", 0.0, 0.8333, 0.1638], ["Ga", 1.0, 0.3333, 0.1638], ["N", 0.0, 0.5, 0.1772], ["N", 0.1667, 0.8333, 0.1772], ["N", 0.0, 0.0, 0.1772], ["N", 0.1667, 0.3333, 0.1772], ["N", 0.3333, 0.6667, 0.1772], ["N", 0.3333, 0.1667, 0.1772], ["N", 0.5, 0.5, 0.1772], ["N", 0.6667, 0.8333, 0.1772], ["N", 0.5, 0.0, 0.1772], ["N", 0.6667, 0.3333, 0.1772], ["N", 0.8333, 0.6667, 0.1772], ["N", 0.8333, 0.1667, 0.1772], ["Ga", 0.0, 0.5, 0.2183], ["Ga", 0.1667, 0.8333, 0.2183], ["Ga", 0.0, 0.0, 0.2183], ["Ga", 0.1667, 0.3333, 0.2183], ["Ga", 0.3333, 0.6667, 0.2183], ["Ga", 0.3333, 0.1667, 0.2183], ["Ga", 0.5, 0.5, 0.2183], ["Ga", 0.6667, 0.8333, 0.2183], ["Ga", 0.5, 0.0, 0.2183], ["Ga", 0.6667, 0.3333, 0.2183], ["Ga", 0.8333, 0.6667, 0.2183], ["Ga", 0.8333, 0.1667, 0.2183], ["N", 0.1667, 0.6667, 0.2318], ["N", 0.3333, 1.0, 0.2318], ["N", 0.1667, 0.1667, 0.2318], ["N", 0.3333, 0.5, 0.2318], ["N", 0.5, 0.8333, 0.2318], ["N", 0.5, 0.3333, 0.2318], ["N", 0.6667, 0.6667, 0.2318], ["N", 0.8333, 1.0, 0.2318], ["N", 0.6667, 0.1667, 0.2318], ["N", 0.8333, 0.5, 0.2318], ["N", 0.0, 0.8333, 0.2318], ["N", 1.0, 0.3333, 0.2318], ["H", 0.3333, 1.0, 0.2532], ["H", 0.1667, 0.1667, 0.2532], ["H", 0.3333, 0.5, 0.2532], ["H", 0.5, 0.8333, 0.2532], ["H", 0.6667, 0.6667, 0.2532], ["H", 0.6667, 0.1667, 0.2532], ["H", 0.8333, 0.5, 0.2532], ["H", 0.0, 0.8333, 0.2532], ["H", 1.0, 0.3333, 0.2532], ["La", 0.9541, 0.2331, 0.8069], ["O", 0.6674, 0.8408, 0.6293], ["N", 0.8259, 0.3254, 0.9719], ["Al", 0.4673, 0.0761, 0.7034], ["N", 0.5542, 0.8006, 0.7458], ["La", 0.1703, 0.681, 0.8212], ["La", 0.5877, 0.0692, 0.8285], ["O", 0.4646, 0.6818, 0.8704], ["Al", 0.4238, 0.5363, 0.9405], ["O", 0.8191, 0.1736, 0.8479], ["O", 0.3375, 0.0209, 0.9128], ["O", 0.3263, 0.1419, 0.9613], ["Al", 0.4874, 0.1025, 0.8911], ["O", 0.6353, 0.2401, 0.9083], ["Al", 0.3319, 0.3744, 0.6381], ["O", 0.122, 0.5474, 0.8902], ["Al", 0.495, 0.3185, 0.846], ["O", 0.1875, 0.8325, 0.9573], ["La", 0.7894, 0.4816, 0.7998], ["La", 0.7274, 0.19, 0.6611], ["La", 0.7129, 0.1952, 0.7487], ["N", 0.0514, 0.2443, 0.6826], ["O", 0.4267, 0.1434, 0.8603], ["O", 0.8281, 0.6579, 0.6308], ["O", 0.3672, 0.2402, 0.6255], ["N", 0.3529, 0.6334, 0.9601], ["O", 0.299, 0.8171, 0.8611], ["La", 0.1792, 0.0433, 0.8388], ["O", 0.6744, 0.5738, 0.7], ["O", 0.6449, 0.8611, 0.9586], ["O", 0.3962, 0.8033, 0.9156], ["O", 0.4988, 0.9989, 0.6309], ["O", 0.1838, 0.7967, 0.6269], ["La", 0.1441, 0.1595, 0.931], ["Al", 0.0232, 0.3828, 0.6999], ["Al", 0.4669, 0.7296, 0.7802], ["O", 0.9369, 0.6161, 0.8434], ["O", 0.876, 0.1844, 0.6279], ["O", 0.7482, 0.7388, 0.867], ["Al", 0.8851, 0.6981, 0.8697], ["O", 0.8419, 0.0684, 0.7701], ["La", 0.2862, 0.0225, 0.6487], ["O", 0.5668, 0.0, 0.8789], ["O", 0.1215, 0.1772, 0.8747], ["O", 0.7203, 0.3565, 0.6287], ["La", 0.7819, 0.8574, 0.7905], ["La", 0.4817, 0.5624, 0.7225], ["N", 0.3718, 0.2793, 0.8162], ["Al", 0.3203, 0.4076, 0.8035], ["La", 0.8152, 0.8037, 0.9347], ["La", 0.8694, 0.6049, 0.727], ["O", 0.101, 0.2897, 0.9636], ["N", 0.8914, 0.4198, 0.6832], ["Al", 0.0622, 0.8437, 0.7706], ["Al", 0.5786, 0.6214, 0.8794], ["O", 0.6671, 0.3499, 0.8413], ["N", 0.8718, 0.7114, 0.7747], ["Al", 0.1423, 0.895, 0.7041], ["La", 0.6739, 0.4462, 0.9343], ["O", 0.9588, 0.3018, 0.7342], ["Al", 0.2167, 0.2489, 0.6936], ["La", 0.982, 0.0955, 0.7319], ["O", 0.0001, 0.9742, 0.9608], ["La", 0.8583, 0.4007, 0.8751], ["La", 0.8764, 0.0155, 0.8689], ["La", 0.4457, 0.7595, 0.6469], ["N", 0.312, 0.9192, 0.6898], ["O", 0.725, 0.2173, 0.796], ["La", 0.9872, 0.6005, 0.6512], ["O", 0.4598, 0.1161, 0.7388], ["O", 0.2198, 0.4623, 0.8249], ["O", 0.9532, 0.0131, 0.8234], ["N", 0.1119, 0.7971, 0.7367], ["La", 0.3163, 0.7763, 0.727], ["O", 0.4916, 0.4464, 0.8682], ["Al", 0.4652, 0.8124, 0.949], ["O", 0.2682, 0.3101, 0.7283], ["O", 0.4914, 0.458, 0.9623], ["La", 0.8496, 0.8575, 0.6606], ["O", 0.8755, 0.0219, 0.9165], ["O", 0.7369, 0.4087, 0.7531], ["O", 0.4808, 0.9789, 0.9616], ["O", 0.1643, 0.0651, 0.6961], ["O", 0.3653, 0.3671, 0.6741], ["O", 0.0939, 0.0163, 0.7628], ["O", 0.4887, 0.5258, 0.6274], ["O", 0.1653, 0.8806, 0.8029], ["La", 0.3197, 0.191, 0.7639], ["O", 0.2781, 0.4154, 0.9202], ["Al", 0.4378, 0.8177, 0.8801], ["La", 0.1622, 0.4699, 0.7608], ["N", 0.1755, 0.3702, 0.6273], ["O", 0.8112, 0.6329, 0.9633], ["O", 0.1644, 0.2841, 0.7826], ["O", 0.1805, 0.5392, 0.7123], ["N", 0.0327, 0.0373, 0.6334], ["La", 0.1524, 0.7719, 0.9019], ["Al", 0.6274, 0.8841, 0.7119], ["Al", 0.3353, 0.9972, 0.9494], ["O", 0.928, 0.2982, 0.9118], ["O", 0.5231, 0.2043, 0.6768], ["O", 0.0335, 0.8692, 0.8757], ["O", 0.6137, 0.0409, 0.7045], ["N", 0.5011, 0.7421, 0.6887], ["N", 0.8541, 0.5894, 0.902], ["Al", 0.0357, 0.2072, 0.6438], ["O", 0.0002, 0.7734, 0.6814], ["N", 0.4239, 0.5418, 0.7765], ["La", 0.6091, 0.4363, 0.6607], ["O", 0.8021, 0.9336, 0.7038], ["La", 0.1021, 0.4725, 0.9385], ["La", 0.2493, 0.4295, 0.8714], ["La", 0.7515, 0.1311, 0.9343], ["O", 0.9995, 0.474, 0.795], ["O", 0.2945, 0.7097, 0.7783], ["O", 0.577, 0.6148, 0.9173], ["O", 0.5693, 0.8552, 0.8073]]}, "structure_after_r2scan": {"lattice_angstrom": [[9.567, 5.524, 0.0], [-9.567, 5.524, 0.0], [0.0, 0.0, 47.581]], "sites_fractional": [["Ga", 0.0009, 0.4989, 0.5818], ["Ga", 0.1699, 0.8333, 0.5902], ["Ga", 0.0111, 0.0133, 0.5956], ["Ga", 0.1705, 0.3411, 0.5894], ["Ga", 0.3366, 0.6669, 0.5821], ["Ga", 0.3399, 0.185, 0.5874], ["Ga", 0.5102, 0.5108, 0.5889], ["Ga", 0.6752, 0.8401, 0.5909], ["Ga", 0.5033, 0.0047, 0.5924], ["Ga", 0.6706, 0.3347, 0.59], ["Ga", 0.8396, 0.6727, 0.5934], ["Ga", 0.8397, 0.1687, 0.5902], ["N", 0.169, 0.6676, 0.5746], ["N", 0.3367, 0.0079, 0.5779], ["N", 0.1688, 0.1734, 0.5753], ["N", 0.3408, 0.5039, 0.5741], ["N", 0.5037, 0.8383, 0.5766], ["N", 0.5118, 0.3451, 0.5749], ["N", 0.6772, 0.6751, 0.5767], ["N", 0.8404, 0.0037, 0.577], ["N", 0.6705, 0.1666, 0.5769], ["N", 0.8373, 0.5063, 0.5765], ["N", 0.0051, 0.8393, 0.5786], ["N", 0.0018, 0.3347, 0.5745], ["Ga", 0.1669, 0.6684, 0.5331], ["Ga", 0.3343, 0.0016, 0.5361], ["Ga", 0.1653, 0.1657, 0.5353], ["Ga", 0.334, 0.4981, 0.5338], ["Ga", 0.5035, 0.8368, 0.5349], ["Ga", 0.5015, 0.3349, 0.5347], ["Ga", 0.6688, 0.6682, 0.5358], ["Ga", 0.8355, 0.0005, 0.5363], ["Ga", 0.6673, 0.1663, 0.5359], ["Ga", 0.8311, 0.5013, 0.5349], ["Ga", 0.9997, 0.8351, 0.537], ["Ga", 0.9998, 0.331, 0.5339], ["N", 0.0, 0.5, 0.5216], ["N", 0.1667, 0.8333, 0.5216], ["N", 0.0, 0.0, 0.5216], ["N", 0.1667, 0.3333, 0.5216], ["N", 0.3333, 0.6667, 0.5216], ["N", 0.3333, 0.1667, 0.5216], ["N", 0.5, 0.5, 0.5216], ["N", 0.6667, 0.8333, 0.5216], ["N", 0.5, 0.0, 0.5216], ["N", 0.6667, 0.3333, 0.5216], ["N", 0.8333, 0.6667, 0.5216], ["N", 0.8333, 0.1667, 0.5216], ["Ga", 0.0, 0.5, 0.4805], ["Ga", 0.1667, 0.8333, 0.4805], ["Ga", 0.0, 0.0, 0.4805], ["Ga", 0.1667, 0.3333, 0.4805], ["Ga", 0.3333, 0.6667, 0.4805], ["Ga", 0.3333, 0.1667, 0.4805], ["Ga", 0.5, 0.5, 0.4805], ["Ga", 0.6667, 0.8333, 0.4805], ["Ga", 0.5, 0.0, 0.4805], ["Ga", 0.6667, 0.3333, 0.4805], ["Ga", 0.8333, 0.6667, 0.4805], ["Ga", 0.8333, 0.1667, 0.4805], ["N", 0.1667, 0.6667, 0.4671], ["N", 0.3333, 1.0, 0.4671], ["N", 0.1667, 0.1667, 0.4671], ["N", 0.3333, 0.5, 0.4671], ["N", 0.5, 0.8333, 0.4671], ["N", 0.5, 0.3333, 0.4671], ["N", 0.6667, 0.6667, 0.4671], ["N", 0.8333, 1.0, 0.4671], ["N", 0.6667, 0.1667, 0.4671], ["N", 0.8333, 0.5, 0.4671], ["N", 0.0, 0.8333, 0.4671], ["N", 1.0, 0.3333, 0.4671], ["Ga", 0.1667, 0.6667, 0.4259], ["Ga", 0.3333, 1.0, 0.4259], ["Ga", 0.1667, 0.1667, 0.4259], ["Ga", 0.3333, 0.5, 0.4259], ["Ga", 0.5, 0.8333, 0.4259], ["Ga", 0.5, 0.3333, 0.4259], ["Ga", 0.6667, 0.6667, 0.4259], ["Ga", 0.8333, 1.0, 0.4259], ["Ga", 0.6667, 0.1667, 0.4259], ["Ga", 0.8333, 0.5, 0.4259], ["Ga", 0.0, 0.8333, 0.4259], ["Ga", 1.0, 0.3333, 0.4259], ["N", 0.0, 0.5, 0.4125], ["N", 0.1667, 0.8333, 0.4125], ["N", 0.0, 0.0, 0.4125], ["N", 0.1667, 0.3333, 0.4125], ["N", 0.3333, 0.6667, 0.4125], ["N", 0.3333, 0.1667, 0.4125], ["N", 0.5, 0.5, 0.4125], ["N", 0.6667, 0.8333, 0.4125], ["N", 0.5, 0.0, 0.4125], ["N", 0.6667, 0.3333, 0.4125], ["N", 0.8333, 0.6667, 0.4125], ["N", 0.8333, 0.1667, 0.4125], ["Ga", 0.0, 0.5, 0.3713], ["Ga", 0.1667, 0.8333, 0.3713], ["Ga", 0.0, 0.0, 0.3713], ["Ga", 0.1667, 0.3333, 0.3713], ["Ga", 0.3333, 0.6667, 0.3713], ["Ga", 0.3333, 0.1667, 0.3713], ["Ga", 0.5, 0.5, 0.3713], ["Ga", 0.6667, 0.8333, 0.3713], ["Ga", 0.5, 0.0, 0.3713], ["Ga", 0.6667, 0.3333, 0.3713], ["Ga", 0.8333, 0.6667, 0.3713], ["Ga", 0.8333, 0.1667, 0.3713], ["N", 0.1667, 0.6667, 0.3579], ["N", 0.3333, 1.0, 0.3579], ["N", 0.1667, 0.1667, 0.3579], ["N", 0.3333, 0.5, 0.3579], ["N", 0.5, 0.8333, 0.3579], ["N", 0.5, 0.3333, 0.3579], ["N", 0.6667, 0.6667, 0.3579], ["N", 0.8333, 1.0, 0.3579], ["N", 0.6667, 0.1667, 0.3579], ["N", 0.8333, 0.5, 0.3579], ["N", 0.0, 0.8333, 0.3579], ["N", 1.0, 0.3333, 0.3579], ["H", 0.3333, 1.0, 0.3365], ["H", 0.1667, 0.1667, 0.3365], ["H", 0.3333, 0.5, 0.3365], ["H", 0.5, 0.8333, 0.3365], ["H", 0.6667, 0.6667, 0.3365], ["H", 0.6667, 0.1667, 0.3365], ["H", 0.8333, 0.5, 0.3365], ["H", 0.0, 0.8333, 0.3365], ["H", 1.0, 0.3333, 0.3365], ["Ga", 0.9746, 0.4783, 0.0018], ["Ga", 0.1586, 0.8242, 0.9969], ["Ga", 0.9997, 0.9967, 0.9984], ["Ga", 0.1579, 0.3241, 0.0008], ["Ga", 0.3276, 0.6512, 0.9989], ["Ga", 0.3324, 0.1649, 0.0], ["Ga", 0.4975, 0.493, 0.0002], ["Ga", 0.6598, 0.8376, 0.9986], ["Ga", 0.4911, 0.9927, 0.0026], ["Ga", 0.6807, 0.328, 0.0007], ["Ga", 0.8262, 0.6633, 0.001], ["Ga", 0.8338, 0.1815, 0.0013], ["N", 0.1554, 0.6537, 0.0104], ["N", 0.3237, 0.9919, 0.0133], ["N", 0.1649, 0.1616, 0.0135], ["N", 0.3285, 0.4879, 0.014], ["N", 0.4905, 0.8255, 0.0138], ["N", 0.5064, 0.3281, 0.0124], ["N", 0.6599, 0.6695, 0.0127], ["N", 0.8321, 0.0047, 0.0111], ["N", 0.657, 0.1544, 0.0155], ["N", 0.8268, 0.5015, 0.0162], ["N", 0.9972, 0.8291, 0.0128], ["N", 0.0008, 0.3318, 0.0167], ["Ga", 0.1651, 0.6652, 0.0531], ["Ga", 0.3313, 0.9987, 0.0543], ["Ga", 0.1663, 0.1661, 0.0543], ["Ga", 0.3325, 0.4984, 0.0545], ["Ga", 0.4991, 0.832, 0.0546], ["Ga", 0.5013, 0.3327, 0.054], ["Ga", 0.6656, 0.6674, 0.054], ["Ga", 0.8335, 0.0008, 0.0534], ["Ga", 0.6654, 0.1653, 0.0557], ["Ga", 0.8327, 0.5008, 0.056], ["Ga", 0.0005, 0.833, 0.0538], ["Ga", 0.0008, 0.3335, 0.0563], ["N", 0.0, 0.5, 0.068], ["N", 0.1667, 0.8333, 0.068], ["N", 0.0, 0.0, 0.068], ["N", 0.1667, 0.3333, 0.068], ["N", 0.3333, 0.6667, 0.068], ["N", 0.3333, 0.1667, 0.068], ["N", 0.5, 0.5, 0.068], ["N", 0.6667, 0.8333, 0.068], ["N", 0.5, 0.0, 0.068], ["N", 0.6667, 0.3333, 0.068], ["N", 0.8333, 0.6667, 0.068], ["N", 0.8333, 0.1667, 0.068], ["Ga", 0.0, 0.5, 0.1092], ["Ga", 0.1667, 0.8333, 0.1092], ["Ga", 0.0, 0.0, 0.1092], ["Ga", 0.1667, 0.3333, 0.1092], ["Ga", 0.3333, 0.6667, 0.1092], ["Ga", 0.3333, 0.1667, 0.1092], ["Ga", 0.5, 0.5, 0.1092], ["Ga", 0.6667, 0.8333, 0.1092], ["Ga", 0.5, 0.0, 0.1092], ["Ga", 0.6667, 0.3333, 0.1092], ["Ga", 0.8333, 0.6667, 0.1092], ["Ga", 0.8333, 0.1667, 0.1092], ["N", 0.1667, 0.6667, 0.1226], ["N", 0.3333, 1.0, 0.1226], ["N", 0.1667, 0.1667, 0.1226], ["N", 0.3333, 0.5, 0.1226], ["N", 0.5, 0.8333, 0.1226], ["N", 0.5, 0.3333, 0.1226], ["N", 0.6667, 0.6667, 0.1226], ["N", 0.8333, 1.0, 0.1226], ["N", 0.6667, 0.1667, 0.1226], ["N", 0.8333, 0.5, 0.1226], ["N", 0.0, 0.8333, 0.1226], ["N", 1.0, 0.3333, 0.1226], ["Ga", 0.1667, 0.6667, 0.1638], ["Ga", 0.3333, 1.0, 0.1638], ["Ga", 0.1667, 0.1667, 0.1638], ["Ga", 0.3333, 0.5, 0.1638], ["Ga", 0.5, 0.8333, 0.1638], ["Ga", 0.5, 0.3333, 0.1638], ["Ga", 0.6667, 0.6667, 0.1638], ["Ga", 0.8333, 1.0, 0.1638], ["Ga", 0.6667, 0.1667, 0.1638], ["Ga", 0.8333, 0.5, 0.1638], ["Ga", 0.0, 0.8333, 0.1638], ["Ga", 1.0, 0.3333, 0.1638], ["N", 0.0, 0.5, 0.1772], ["N", 0.1667, 0.8333, 0.1772], ["N", 0.0, 0.0, 0.1772], ["N", 0.1667, 0.3333, 0.1772], ["N", 0.3333, 0.6667, 0.1772], ["N", 0.3333, 0.1667, 0.1772], ["N", 0.5, 0.5, 0.1772], ["N", 0.6667, 0.8333, 0.1772], ["N", 0.5, 0.0, 0.1772], ["N", 0.6667, 0.3333, 0.1772], ["N", 0.8333, 0.6667, 0.1772], ["N", 0.8333, 0.1667, 0.1772], ["Ga", 0.0, 0.5, 0.2183], ["Ga", 0.1667, 0.8333, 0.2183], ["Ga", 0.0, 0.0, 0.2183], ["Ga", 0.1667, 0.3333, 0.2183], ["Ga", 0.3333, 0.6667, 0.2183], ["Ga", 0.3333, 0.1667, 0.2183], ["Ga", 0.5, 0.5, 0.2183], ["Ga", 0.6667, 0.8333, 0.2183], ["Ga", 0.5, 0.0, 0.2183], ["Ga", 0.6667, 0.3333, 0.2183], ["Ga", 0.8333, 0.6667, 0.2183], ["Ga", 0.8333, 0.1667, 0.2183], ["N", 0.1667, 0.6667, 0.2318], ["N", 0.3333, 1.0, 0.2318], ["N", 0.1667, 0.1667, 0.2318], ["N", 0.3333, 0.5, 0.2318], ["N", 0.5, 0.8333, 0.2318], ["N", 0.5, 0.3333, 0.2318], ["N", 0.6667, 0.6667, 0.2318], ["N", 0.8333, 1.0, 0.2318], ["N", 0.6667, 0.1667, 0.2318], ["N", 0.8333, 0.5, 0.2318], ["N", 0.0, 0.8333, 0.2318], ["N", 1.0, 0.3333, 0.2318], ["H", 0.3333, 1.0, 0.2532], ["H", 0.1667, 0.1667, 0.2532], ["H", 0.3333, 0.5, 0.2532], ["H", 0.5, 0.8333, 0.2532], ["H", 0.6667, 0.6667, 0.2532], ["H", 0.6667, 0.1667, 0.2532], ["H", 0.8333, 0.5, 0.2532], ["H", 0.0, 0.8333, 0.2532], ["H", 1.0, 0.3333, 0.2532], ["La", 0.9511, 0.2623, 0.8056], ["O", 0.6626, 0.8383, 0.6292], ["N", 0.8272, 0.3276, 0.9725], ["Al", 0.4632, 0.1054, 0.7052], ["N", 0.5642, 0.82, 0.7462], ["La", 0.1716, 0.701, 0.8195], ["La", 0.5843, 0.0967, 0.8277], ["O", 0.4632, 0.6954, 0.8696], ["Al", 0.4182, 0.5445, 0.9404], ["O", 0.82, 0.2065, 0.8476], ["O", 0.334, 0.0298, 0.9125], ["O", 0.3251, 0.1466, 0.9615], ["Al", 0.4818, 0.1139, 0.8904], ["O", 0.6271, 0.2499, 0.9084], ["Al", 0.3373, 0.3765, 0.6383], ["O", 0.1162, 0.5564, 0.8908], ["Al", 0.4879, 0.3371, 0.8463], ["O", 0.1873, 0.8375, 0.9574], ["La", 0.789, 0.5092, 0.8], ["La", 0.7109, 0.1849, 0.6595], ["La", 0.7098, 0.2309, 0.7482], ["N", 0.053, 0.2709, 0.683], ["O", 0.4228, 0.1603, 0.86], ["O", 0.84, 0.661, 0.6324], ["O", 0.3611, 0.2389, 0.6249], ["N", 0.3489, 0.6422, 0.96], ["O", 0.2964, 0.8298, 0.8612], ["La", 0.1723, 0.0638, 0.8392], ["O", 0.7064, 0.6215, 0.6978], ["O", 0.6436, 0.8675, 0.9593], ["O", 0.4063, 0.8209, 0.9151], ["O", 0.4934, 0.9925, 0.631], ["O", 0.1864, 0.7969, 0.6274], ["La", 0.139, 0.1659, 0.9293], ["Al", 0.9997, 0.3982, 0.6972], ["Al", 0.468, 0.7554, 0.7801], ["O", 0.9401, 0.6379, 0.8445], ["O", 0.8755, 0.1903, 0.6281], ["O", 0.7472, 0.7592, 0.8687], ["Al", 0.8836, 0.7177, 0.8703], ["O", 0.8344, 0.1, 0.7692], ["La", 0.2948, 0.0293, 0.6483], ["O", 0.5661, 0.0164, 0.8778], ["O", 0.1141, 0.1931, 0.877], ["O", 0.6857, 0.3342, 0.6274], ["La", 0.7818, 0.8879, 0.7898], ["La", 0.5172, 0.5959, 0.7276], ["N", 0.3555, 0.3026, 0.8186], ["Al", 0.3164, 0.4364, 0.8042], ["La", 0.819, 0.8128, 0.9329], ["La", 0.8847, 0.6371, 0.729], ["O", 0.0978, 0.2932, 0.9637], ["N", 0.8599, 0.4192, 0.6798], ["Al", 0.0594, 0.8748, 0.7726], ["Al", 0.5768, 0.6378, 0.88], ["O", 0.6606, 0.3735, 0.8408], ["N", 0.8688, 0.7387, 0.775], ["Al", 0.1469, 0.9404, 0.7084], ["La", 0.6629, 0.4569, 0.9324], ["O", 0.954, 0.3325, 0.7326], ["Al", 0.223, 0.2908, 0.6957], ["La", 0.9663, 0.118, 0.7301], ["O", 0.002, 0.9779, 0.9603], ["La", 0.8558, 0.4175, 0.8746], ["La", 0.8674, 0.0423, 0.8692], ["La", 0.4393, 0.7434, 0.6473], ["N", 0.3055, 0.952, 0.6925], ["O", 0.7196, 0.2499, 0.7955], ["La", 0.0166, 0.6406, 0.6606], ["O", 0.46, 0.1617, 0.7394], ["O", 0.2137, 0.4883, 0.8256], ["O", 0.9482, 0.0412, 0.8245], ["N", 0.121, 0.8364, 0.7398], ["La", 0.3092, 0.7975, 0.7254], ["O", 0.4907, 0.4601, 0.8708], ["Al", 0.4661, 0.8204, 0.9486], ["O", 0.2795, 0.3792, 0.7283], ["O", 0.4828, 0.4625, 0.9622], ["La", 0.8379, 0.8576, 0.6616], ["O", 0.8698, 0.0323, 0.9172], ["O", 0.7288, 0.4443, 0.753], ["O", 0.4786, 0.9852, 0.9619], ["O", 0.1748, 0.1147, 0.7071], ["O", 0.3704, 0.3777, 0.6742], ["O", 0.0739, 0.0417, 0.7661], ["O", 0.4945, 0.527, 0.6273], ["O", 0.1622, 0.9058, 0.8042], ["La", 0.3011, 0.2163, 0.7623], ["O", 0.2731, 0.4236, 0.9202], ["Al", 0.4391, 0.833, 0.879], ["La", 0.1689, 0.4978, 0.7567], ["N", 0.1805, 0.3746, 0.6275], ["O", 0.803, 0.6367, 0.9633], ["O", 0.1632, 0.3205, 0.7816], ["O", 0.1316, 0.5808, 0.7045], ["N", 0.0305, 0.0438, 0.6348], ["La", 0.1499, 0.7817, 0.9008], ["Al", 0.6194, 0.9054, 0.7119], ["Al", 0.3331, 0.0028, 0.9489], ["O", 0.9184, 0.3054, 0.9111], ["O", 0.5201, 0.2168, 0.6764], ["O", 0.0311, 0.8868, 0.8782], ["O", 0.5976, 0.0563, 0.7077], ["N", 0.4889, 0.7564, 0.6901], ["N", 0.8482, 0.6061, 0.9024], ["Al", 0.0354, 0.2164, 0.6446], ["O", 0.0107, 0.8225, 0.6849], ["N", 0.4305, 0.5701, 0.7786], ["La", 0.628, 0.4506, 0.6618], ["O", 0.7914, 0.9649, 0.7004], ["La", 0.0948, 0.4754, 0.938], ["La", 0.2491, 0.4433, 0.871], ["La", 0.7422, 0.1389, 0.9338], ["O", 0.0016, 0.5013, 0.7919], ["O", 0.2965, 0.7336, 0.7764], ["O", 0.5718, 0.6298, 0.9179], ["O", 0.5633, 0.8837, 0.8072]]}, "definitions": "The barrier for holes is the channel's valence edge less the insulator's, and that for electrons is the insulator's conduction edge less the channel's. By our own rule, the glass's valence edge passes over one filled level for every 20 anions, which in oxides usually puts it 0.2 to 0.7 eV under the highest, and with nitrogen can put it further. Its conduction edge passes over up to as many empty levels that are spread over fewer than ten atoms.", "run_times": ["r²SCAN and HSE06 on the channel's crystal (4 atoms): 11 s on 16 vCPUs (Intel Xeon).", "melt, quench and vibrations of the glass with PET-MAD, 6 runs (104 atoms): 927 to 2,038 s each on 4 vCPUs (AMD EPYC, Intel Xeon).", "r²SCAN relaxation of the glass in the DFT code, 6 runs (104 atoms): 175 to 790 s each on 16 vCPUs (AMD EPYC, Intel Xeon).", "levels of the glass in the DFT code, once with HSE06 and twice with dielectric-dependent PBE0, 6 runs (104 atoms): 253 to 510 s each on 16 vCPUs (AMD EPYC, Intel Xeon).", "melt and quench of the insulator on the channel with PET-MAD, 10 runs (285 atoms): 691 to 1,553 s each on 16 vCPUs (AMD EPYC, Intel Xeon).", "r²SCAN relaxation of the stack in the DFT code, 10 runs (375 atoms): 500 to 1,918 s each on 16 vCPUs (AMD EPYC, Intel Xeon)."]}